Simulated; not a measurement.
{"formula": "InCrSn2Cl8", "space_group": "P-1", "property": "electric field gradients and quadrupole couplings", "method": {"name": "r²SCAN+U+rVV10 (U = 1 eV on Cr)", "program": "dft", "known_error": "In our tests on 74 crystals, none a known magnet or with a U, 83 quadrupole couplings lay typically 10% from the measured ones, but small ones can be far off, and in four salts with nearly degenerate d orbitals Fe's Mössbauer splittings were mostly 1.6 to 3 times too large."}, "notes": ["The gradients are for atoms at rest. Vzz is the tensor's principal value of largest size. A coupling is the size of eQVzz/h, for the isotope's tabulated quadrupole moment Q (Stone, IAEA, INDC(NDS)-0833, 2021). A site's number counts its element's sites in the structure's order.", "Spin–orbit coupling is left out, which can move the gradients at and beside In and Sn. In our tests it moved some heavy elements' by next to nothing, and Bi's in Bi₂Se₃ by over half.", "The gradients are those of the magnetic state, whose order, uneven filling of the orbitals or slight distortion can give a site a gradient or an asymmetry that the structure's symmetry forbids. Where it makes a site's atoms differ, the largest is given. An NQR line leaves out the hyperfine field of that order, which would split it.", "The remaining notes are on the crystal's structure and ground state.", "In our tests on five chlorides and bromides, the gap in r²SCAN with a U was up to 1.5 eV too narrow.", "r²SCAN+U+rVV10 can choose the wrong magnetic order, or give one to a crystal that really has none."], "caution": "Some of these results are doubtful; see the notes after them.", "structure": {"cell": {"a": 6.346, "b": 6.501, "c": 8.179, "alpha": 89.26, "beta": 70.99, "gamma": 97.8}, "sites": [["In", "1a", 0, 0, 0], ["Cr", "1b", 0, 0, 0.5], ["Sn", "2i", 0.3593, 0.4599, 0.2733], ["Cl", "2i", 0.1013, 0.7115, 0.6142], ["Cl", "2i", 0.21, 0.2179, 0.6351], ["Cl", "2i", 0.2526, 0.5634, 0.0046], ["Cl", "2i", 0.3261, 0.0401, 0.245]], "relaxed_in": "r²SCAN+U+rVV10 (U = 1 eV on Cr)", "starting_structure": "a calculated one from the Alexandria database"}, "values": {"sites": {"In": {"Vzz_1e21_V_per_m2": -5.64, "asymmetry": 0.11, "isotope": "115In", "quadrupole_coupling_size_MHz": 105, "highest_NQR_line_MHz": 17.5}, "Cr": {"Vzz_1e21_V_per_m2": 2.61, "asymmetry": 0.16, "isotope": "53Cr", "quadrupole_coupling_size_MHz": 9.48, "highest_NQR_line_MHz": 4.76}, "Sn": {"Vzz_1e21_V_per_m2": -8.67, "asymmetry": 0.22}, "Cl1": {"Vzz_1e21_V_per_m2": -7.89, "asymmetry": 0.85, "Vzz_axis": "at 90° to its shortest bond (to Cr)", "isotope": "35Cl", "quadrupole_coupling_size_MHz": 15.6, "highest_NQR_line_MHz": 8.69}, "Cl2": {"Vzz_1e21_V_per_m2": 11.1, "asymmetry": 0.79, "Vzz_axis": "towards a neighbouring Cr", "isotope": "35Cl", "quadrupole_coupling_size_MHz": 22.0, "highest_NQR_line_MHz": 12.1}, "Cl3": {"Vzz_1e21_V_per_m2": 7.82, "asymmetry": 0.74, "Vzz_axis": "at 19° to its shortest bond (to Sn)", "isotope": "35Cl", "quadrupole_coupling_size_MHz": 15.4, "highest_NQR_line_MHz": 8.4}, "Cl4": {"Vzz_1e21_V_per_m2": -9.54, "asymmetry": 0.4, "Vzz_axis": "at 89° to its shortest bond (to Cr)", "isotope": "35Cl", "quadrupole_coupling_size_MHz": 18.8, "highest_NQR_line_MHz": 9.67}}}, "ground_state": {"method": "r²SCAN+U+rVV10", "program": "dft", "energy_above_hull_meV_per_atom": 49, "magnetic_order": "ferromagnetic", "kind_of_order_is_decided_in_this_method": false}, "notes_on_the_results": {"notes": ["By Löwdin's projections, Cl1's p orbital along the axis of Vzz holds 1.89 electrons, and the two across it 1.76 each on average; Cl2's p orbital along the axis of Vzz holds 1.71 electrons, and the two across it 1.88 each on average; Cl4's p orbital along the axis of Vzz holds 1.90 electrons, and the two across it 1.75 each on average. These counts move charge from anions to cations, so they compare only between sites with like neighbours, and to about 0.03 electron. In our tests an imbalance of under 0.2 electron followed the gradient poorly.", "Where the asymmetry is near 1, Vzz's sign and axis say little.", "The remaining notes are on the crystal's structure and ground state.", "The crystal's relaxation moved far from the starting structure.", "The magnetic order is undecided, since the lowest states are too close to rank with confidence.", "The gap depends on the order: in r²SCAN+U+rVV10 and on the same k-points, another state, with opposed spins and no net moment, has a gap that is 0.08 eV wider."]}, "run_times": {"this_property": ["r²SCAN+U+rVV10 single point with electric field gradients (12 atoms, 144 k-points, spin-polarised): 52 s on 16 vCPUs (Intel Xeon).", "r²SCAN+U+rVV10 single point (12 atoms, 144 k-points, spin-polarised): 72 s on 16 vCPUs (Intel Xeon).", "Together these used 33 vCPU-minutes."]}}